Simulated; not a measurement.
{"property": "hyperfine couplings of a paramagnetic defect, as ESR and ENDOR would see them", "host": "wurtzite AlN", "formula": "AlN", "defect": "Hf on a site of Al next to an interstitial H", "symbol": "Hf_Al–H_i", "charge": 1, "spin_S": "1/2", "method": "Every coupling is calculated by DFT, and not measured, in the plane-wave PAW program VASP 6.6.1 (a patched build), with the tensors as in Szász, Hornos, Marsman and Gali (Phys. Rev. B 88, 075202). Each is under its method's name: the screened hybrid HSE06; DD-PBE0, an unscreened hybrid with a share of 1/ε∞ = 0.236 of exact exchange (with ε∞ from r²SCAN in our DFT code); the meta-GGA r²SCAN; or the GGA PBEsol. With less exact exchange a trapped carrier tends to spread further. The cell has 160 sites, on r²SCAN's lattice from our DFT code, with the Γ point alone, a cutoff of 400 eV and the PAW files Al_GW, H, Hf_sv and N. The starting structure and the spin came from an earlier search over sites, shapes and spins, in r²SCAN and HSE06 in our DFT code. HSE06 relaxed it at that spin, aiming at forces under 0.05 eV/Å. Each method was then made self-consistent at that one structure and spin, from HSE06's orbitals. To show the one k-point's error, which is probably smaller in the hybrids, PBEsol was also run on a 2×2×2 Monkhorst–Pack mesh. The contact term includes VASP's perturbative term for the core's polarisation at N, which VASP finds with a GGA's potential in every method. It leaves out the frozen core's polarisation at Al and Hf. No quadrupole coupling is given for Hf, as the field gradient there depends too much on the PAW file or on spin–orbit coupling. The calculation is scalar-relativistic, with no spin–orbit coupling, and so has no g shift and no orbital term. It has no vibrations either. Nuclear spins, moments and abundances are from EasySpin's table, after Stone (IAEA INDC(NDS)-0658 and 0650).", "lab_check": "For nuclei other than transition-metal guests' own, the method passed its check against 73 measured couplings of 45 centres: HSE06's median error in a coupling's size was 7%, with 65 within 30%. DD-PBE0's was 7%, r²SCAN's 10% and PBEsol's 19%. HSE06's median error in 16 measured quadrupole couplings' sizes was 8%, and 58 of 71 centres had the point group of their source's model. Signs weren't checked, and many of the measured values were read from abstracts or from others' tables. Another 8 measured centres have no finished calculation.", "known_error": "In tests in HSE06 on a few centres, the largest coupling of the atom with the most spin changed by up to 7% in a cell twice as large (5 centres, in SiC, AlN, Si₃N₄ and HfO₂), by up to 3% with a higher cutoff and finer grids (9 centres), and by under 1% when relaxed further (10). In the first two of those tests, weaker couplings changed by up to 11% and 6%. All of those were at the Γ point. For five more centres in smaller cells of InGaZnO₄, In₂O₃ and ZnO, three of them at a mean-value point, the higher cutoff and finer grids changed none by over 4%. In narrower gaps the spin reaches further, and the errors are larger: for Se⁺ in Si, in PBEsol, 512 sites on a mesh changed the nearest Si's coupling by about 20%, and a weaker one by over a factor of two. Each PAW file was tested on a few small radicals or free ions, against all-electron X2C in PySCF in the same functional, with the coupling's operator by our own code. Each isotope below has VASP's error in a for the worst test with s-like spin, and for the worst with pure p or d spin, whose a comes from polarisation alone, where there was such a test. Those errors are percentages of the all-electron HSE06 value, and a positive one lies on the side away from zero. With p or d spin, much of r²SCAN's and PBEsol's difference from HSE06 in a is this error in the core's treatment, so b and the atoms' spins compare the functionals more fairly. The field gradients weren't tested in that way. Quadrupole couplings of B, Zn, Ga, Ge and In may be somewhat off. Searching 61 defects again, with three times the random moves, found a lower state at 7 of their 183 stable charges (4%).", "definitions": "Couplings are for H = S·A·I, with the state's whole spin S, and include the sign of the isotope's magnetic moment. The isotropic part a is the contact term. The axial part b is half of the dipolar principal value of largest size, so an axial tensor has a + 2b along its axis and a − b across it. At g = 2, 28.0 MHz splits a line by 1 mT. Vzz is the electric field gradient's principal value of largest size, and η is |Vxx − Vyy|/|Vzz|. In the methods other than HSE06, b and Vzz are from the principal values whose axes lie nearest to HSE06's. An atom's spin is the net spin, in electrons, of all the space that is nearer to it than to any other atom, so a vacancy's is shared among its neighbours. The parts by angular momentum are those within its PAW sphere, which misses much of a diffuse orbital and can take in some of a neighbour's. Places are in Å from the defect's middle. They and the axes are in the Cartesian frame of the primitive cell below. A small v is a vacancy.", "notes": ["In the search this charge was never the lowest, at any Fermi level in the gap, so it would be seen only out of equilibrium, as after light or irradiation.", "The quadrupole coupling of Al may be somewhat too small, through its PAW file."], "structure_in_HSE06": {"in_words": "One Hf lies on a 4-fold site of Al, with 5 N at 2.03 to 2.92 Å and 1 H at 2.08 Å. One H lies between the sites, with 3 Al at 2.00 to 2.38 Å, 4 N at 2.04 to 2.29 Å and 1 Hf at 2.08 Å. Those two atoms are 2.08 Å apart.", "atoms_as_element_x_y_z_spin": ["Hf -0.80 -0.46 -0.48 0.02", "H 0.80 0.46 0.48 0.50", "Al 0.76 2.26 -0.41 0.00", "Al 2.34 -0.47 -0.41 0.00", "N 0.86 -1.47 -1.06 0.03", "N -0.84 1.48 -1.06 0.03", "N 0.73 2.22 1.51 0.08", "N -2.50 -1.45 -1.03 0.03", "N 2.29 -0.48 1.51 0.08", "N -0.84 -0.49 1.58 0.05", "N 2.30 1.33 -1.01 0.06", "Al 2.30 1.32 2.11 0.00", "Al -0.83 1.35 2.14 0.00", "Al 0.76 -1.40 2.14 0.00"]}, "spin_on_all_atoms_by_element": {"HSE06": {"Al": 0.06, "H": 0.5, "Hf": 0.02, "N": 0.42}, "DD-PBE0": {"Al": 0.06, "H": 0.5, "Hf": 0.02, "N": 0.42}, "r²SCAN": {"Al": 0.06, "H": 0.48, "Hf": 0.02, "N": 0.44}, "PBEsol": {"Al": 0.09, "H": 0.45, "Hf": 0.02, "N": 0.45}, "PBEsol on the mesh": {"Al": 0.08, "H": 0.44, "Hf": 0.02, "N": 0.45}}, "isotopes": {"¹H": {"I": "1/2", "γ/2π_MHz/T": 42.577, "natural_abundance_percent": 99.9885, "tests_on_radicals": {"with s-like spin": {"all_electron_a_in_HSE06_MHz": 1440, "VASP's_error_percent": {"HSE06": 0, "r²SCAN": 1, "PBEsol": 0}}}}, "¹⁷⁷Hf": {"I": "7/2", "γ/2π_MHz/T": 1.728, "Q_barn": 3.37, "natural_abundance_percent": 18.6, "tests_on_radicals": {"with pure d spin": "none", "with s-like spin": {"all_electron_a_in_HSE06_MHz": 511, "VASP's_error_percent": {"HSE06": 10, "r²SCAN": 10, "PBEsol": 12}}, "VASP's_error_in_b_in_HSE06_percent": -7}}, "²⁷Al": {"I": "5/2", "γ/2π_MHz/T": 11.103, "Q_barn": 0.1466, "natural_abundance_percent": 100.0, "tests_on_radicals": {"with s-like spin": {"all_electron_a_in_HSE06_MHz": 640, "VASP's_error_percent": {"HSE06": -1, "r²SCAN": -5, "PBEsol": 0}}, "with pure p spin": {"all_electron_a_in_HSE06_MHz": -118, "VASP's_error_percent": {"HSE06": 4, "r²SCAN": 11, "PBEsol": -4}}, "VASP's_error_in_b_in_HSE06_percent": 0}}, "¹⁴N": {"I": "1", "γ/2π_MHz/T": 3.078, "Q_barn": 0.02044, "natural_abundance_percent": 99.632, "tests_on_radicals": {"with s-like spin": {"all_electron_a_in_HSE06_MHz": 127, "VASP's_error_percent": {"HSE06": 2, "r²SCAN": 13, "PBEsol": 5}}, "with pure p spin": {"all_electron_a_in_HSE06_MHz": 26.2, "VASP's_error_percent": {"HSE06": 6, "r²SCAN": 67, "PBEsol": 22}}, "VASP's_error_in_b_in_HSE06_percent": 3}}}, "about_the_shells": "No symmetry was imposed on the runs. The approximate point group has those of the crystal's operations that keep the nearby atoms within 0.07 Å (0.2 Å in a flexible network, if its bonds match), and the main spins and their couplings within 15%, in HSE06 or on a mesh if one was run. Spins and tensors are averaged over it, since the supercell and its k-point often have less symmetry than the defect. Where they split like nuclei by more than that, the group found is too low. A shell is the nuclei of one element that lie about as far from the defect's middle and whose principal values match within about 5% of the largest, by symmetry or by chance. Its values are their mean, and its place, neighbours and axis are those of one of them. Only the defect's own atoms, those with the most spin and the most strongly coupled are given, and none that lies nearly as close to the defect's image in the next cell. The values are for one frozen structure, whose spin can be gathered on fewer atoms than ESR finds. A real centre that hops or tunnels between like distortions shows their average, and one on another of the host's sites may differ.", "approximate_point_group": "Cs", "shells": [{"nucleus": "¹H", "count": 1, "role": "the defect's own and the one with the most spin in HSE06", "place_Å": "0.80 0.46 0.48", "neighbours": "2 Al at 2.00 to 2.01 Å, 4 N at 2.04 to 2.29 Å and 1 Hf at 2.08 Å", "spin_on_each_atom": {"HSE06": 0.504, "DD-PBE0": 0.502, "r²SCAN": 0.482, "PBEsol": 0.445, "PBEsol on the mesh": 0.441}, "spin_in_its_sphere_in_HSE06": {"s": 0.271, "p": 0.003}, "isotropic_a_MHz": {"HSE06": 1033, "DD-PBE0": 1030, "r²SCAN": 1028, "PBEsol": 876, "PBEsol on the mesh": 871}, "axial_b_MHz": {"HSE06": 3.99, "DD-PBE0": 3.97, "r²SCAN": 3.91, "PBEsol": 3.36, "PBEsol on the mesh": 3.41}, "principal_values_in_HSE06_MHz": [1041, 1029, 1028], "axis_of_b_in_HSE06": "0.63 0.36 0.69"}, {"nucleus": "¹⁷⁷Hf", "count": 1, "role": "the defect's own", "place_Å": "-0.80 -0.46 -0.48", "from_the_nearest_atom_with_the_most_spin_Å": 2.08, "neighbours": "5 N at 2.03 to 2.92 Å and 1 H at 2.08 Å", "spin_on_each_atom": {"HSE06": 0.017, "DD-PBE0": 0.017, "r²SCAN": 0.016, "PBEsol": 0.023, "PBEsol on the mesh": 0.024}, "spin_in_its_sphere_in_HSE06": {"s": -0.001, "p": 0.006, "d": 0.014}, "isotropic_a_MHz": {"HSE06": -21.8, "DD-PBE0": -22.0, "r²SCAN": -16.7, "PBEsol": -11.8, "PBEsol on the mesh": -11.3}, "axial_b_MHz": {"HSE06": 11.6, "DD-PBE0": 11.6, "r²SCAN": 11.5, "PBEsol": 12.1, "PBEsol on the mesh": 11.9}, "principal_values_in_HSE06_MHz": [-33.5, -33.2, 1.34], "axis_of_b_in_HSE06": "0.83 0.48 0.28"}, {"nucleus": "²⁷Al", "count": 2, "place_Å": "0.73 4.03 2.10", "from_the_nearest_atom_with_the_most_spin_Å": 3.91, "neighbours": "4 N at 1.88 to 1.90 Å", "spin_on_each_atom": {"HSE06": 0.013, "DD-PBE0": 0.013, "r²SCAN": 0.014, "PBEsol": 0.014, "PBEsol on the mesh": 0.013}, "spin_in_its_sphere_in_HSE06": {"s": 0.003, "p": 0.007, "d": 0.002}, "isotropic_a_MHz": {"HSE06": 25.2, "DD-PBE0": 25.6, "r²SCAN": 27.7, "PBEsol": 27.6, "PBEsol on the mesh": 23.5}, "axial_b_MHz": {"HSE06": 3.16, "DD-PBE0": 3.18, "r²SCAN": 3.3, "PBEsol": 3.19, "PBEsol on the mesh": 3.21}, "principal_values_in_HSE06_MHz": [31.6, 22.1, 22.0], "axis_of_b_in_HSE06": "-0.02 0.97 0.26", "quadrupole_coupling_eQVzz/h_MHz": {"HSE06": 2.0, "DD-PBE0": 2.0, "r²SCAN": 1.97, "PBEsol": 1.97, "PBEsol on the mesh": 1.95}, "η_in_HSE06": 0.91}, {"nucleus": "²⁷Al", "count": 1, "place_Å": "-2.42 -1.40 2.13", "from_the_nearest_atom_with_the_most_spin_Å": 4.06, "neighbours": "4 N at 1.88 to 1.90 Å", "spin_on_each_atom": {"HSE06": 0.009, "DD-PBE0": 0.009, "r²SCAN": 0.009, "PBEsol": 0.01, "PBEsol on the mesh": 0.009}, "spin_in_its_sphere_in_HSE06": {"s": 0.002, "p": 0.005, "d": 0.002}, "isotropic_a_MHz": {"PBEsol": 22.7, "PBEsol on the mesh": 16.8}, "axial_b_MHz": {"HSE06": 2.25, "DD-PBE0": 2.26, "r²SCAN": 2.24, "PBEsol": 2.29, "PBEsol on the mesh": 2.37}, "principal_values_in_HSE06_MHz": [24.5, 17.8, 17.7], "axis_of_b_in_HSE06": "0.84 0.49 -0.24", "quadrupole_coupling_eQVzz/h_MHz": {"HSE06": 3.23, "DD-PBE0": 3.23, "r²SCAN": 3.06, "PBEsol": 3.15, "PBEsol on the mesh": 3.14}, "η_in_HSE06": 0.04}, {"nucleus": "¹⁴N", "count": 2, "place_Å": "2.29 -0.48 1.51", "from_the_nearest_atom_with_the_most_spin_Å": 2.05, "neighbours": "4 Al at 1.90 to 1.92 Å and 1 H at 2.05 Å", "spin_on_each_atom": {"HSE06": 0.082, "DD-PBE0": 0.082, "r²SCAN": 0.086, "PBEsol": 0.081, "PBEsol on the mesh": 0.08}, "spin_in_its_sphere_in_HSE06": {"s": 0.006, "p": 0.058}, "isotropic_a_MHz": {"HSE06": 13.3, "DD-PBE0": 13.2, "r²SCAN": 15.3, "PBEsol": 11.0, "PBEsol on the mesh": 9.94}, "core's_part_of_a_in_HSE06_MHz": -4.16, "axial_b_MHz": {"HSE06": 4.52, "DD-PBE0": 4.52, "r²SCAN": 4.77, "PBEsol": 4.25, "PBEsol on the mesh": 4.24}, "principal_values_in_HSE06_MHz": [22.4, 8.83, 8.8], "axis_of_b_in_HSE06": "0.70 -0.37 0.61", "quadrupole_coupling_eQVzz/h_MHz": {"HSE06": 0.39, "DD-PBE0": 0.38, "r²SCAN": 0.4, "PBEsol": 0.38, "PBEsol on the mesh": 0.35}, "η_in_HSE06": 0.31}, {"nucleus": "¹⁴N", "count": 1, "place_Å": "2.30 1.33 -1.01", "from_the_nearest_atom_with_the_most_spin_Å": 2.29, "neighbours": "4 Al at 1.89 to 1.90 Å", "spin_on_each_atom": {"HSE06": 0.065, "DD-PBE0": 0.065, "r²SCAN": 0.068, "PBEsol": 0.066, "PBEsol on the mesh": 0.067}, "spin_in_its_sphere_in_HSE06": {"s": 0.004, "p": 0.045}, "isotropic_a_MHz": {"HSE06": 8.29, "DD-PBE0": 8.2, "r²SCAN": 9.79, "PBEsol": 6.93, "PBEsol on the mesh": 6.03}, "core's_part_of_a_in_HSE06_MHz": -3.31, "axial_b_MHz": {"HSE06": 3.59, "DD-PBE0": 3.6, "r²SCAN": 3.79, "PBEsol": 3.46, "PBEsol on the mesh": 3.55}, "principal_values_in_HSE06_MHz": [15.5, 4.73, 4.66], "axis_of_b_in_HSE06": "0.73 0.42 -0.54", "quadrupole_coupling_eQVzz/h_MHz": {"HSE06": -0.1, "DD-PBE0": -0.1, "r²SCAN": -0.1, "PBEsol": -0.08, "PBEsol on the mesh": -0.1}, "η_in_HSE06": 0.05}, {"nucleus": "¹⁴N", "count": 1, "place_Å": "-0.84 -0.49 1.58", "from_the_nearest_atom_with_the_most_spin_Å": 2.19, "neighbours": "3 Al at 1.90 to 1.92 Å and 1 Hf at 2.06 Å", "spin_on_each_atom": {"HSE06": 0.052, "DD-PBE0": 0.052, "r²SCAN": 0.052, "PBEsol": 0.053, "PBEsol on the mesh": 0.054}, "spin_in_its_sphere_in_HSE06": {"s": 0.003, "p": 0.037}, "isotropic_a_MHz": {"HSE06": 6.67, "DD-PBE0": 6.58, "r²SCAN": 8.09, "PBEsol": 5.2, "PBEsol on the mesh": 4.42}, "core's_part_of_a_in_HSE06_MHz": -2.73, "axial_b_MHz": {"HSE06": 3.05, "DD-PBE0": 3.05, "r²SCAN": 3.06, "PBEsol": 2.89, "PBEsol on the mesh": 3.02}, "principal_values_in_HSE06_MHz": [12.8, 3.62, 3.61], "axis_of_b_in_HSE06": "0.77 0.45 -0.45", "quadrupole_coupling_eQVzz/h_MHz": {"HSE06": -0.79, "DD-PBE0": -0.79, "r²SCAN": -0.76, "PBEsol": -0.76, "PBEsol on the mesh": -0.78}, "η_in_HSE06": 0.09}, {"nucleus": "²⁷Al", "count": 1, "place_Å": "3.85 2.22 -0.40", "from_the_nearest_atom_with_the_most_spin_Å": 3.63, "neighbours": "4 N at 1.88 to 1.90 Å", "spin_on_each_atom": {"HSE06": 0.004, "DD-PBE0": 0.004, "r²SCAN": 0.004, "PBEsol": 0.005, "PBEsol on the mesh": 0.005}, "spin_in_its_sphere_in_HSE06": {"s": 0.001, "p": 0.001, "d": 0.001}, "isotropic_a_MHz": {"PBEsol": 10.9, "PBEsol on the mesh": 7.84}, "axial_b_MHz": {"HSE06": 0.81, "DD-PBE0": 0.81, "r²SCAN": 0.85, "PBEsol": 0.86, "PBEsol on the mesh": 0.88}, "principal_values_in_HSE06_MHz": [9.56, 7.31, 6.95], "axis_of_b_in_HSE06": "0.76 0.44 0.49", "quadrupole_coupling_eQVzz/h_MHz": {"HSE06": 1.7, "DD-PBE0": 1.7, "r²SCAN": 1.67, "PBEsol": 1.62, "PBEsol on the mesh": 1.56}, "η_in_HSE06": 0.94}], "agreement_between_methods": {"about": "Each is against HSE06. The overlap is 1 − Σ|s − s′|/Σ(|s| + |s′|) over all atoms, and is 1 where their spins are the same. The counts and the mean are over the shells above that have a principal value of 5 MHz or more in HSE06, and the mean is of the changes' sizes, in the principal value whose axis lies nearest to that of HSE06's largest. DD-PBE0 has nearly HSE06's share of exact exchange in this host, so their agreement is little test.", "DD-PBE0": {"overlap_of_the_atoms'_spins": 1.0, "shells_with_the_same_sign_of_a": "8 of 8", "same_strongest_shell": true, "mean_change_in_the_largest_principal_value_percent": 1}, "r²SCAN": {"overlap_of_the_atoms'_spins": 0.97, "shells_with_the_same_sign_of_a": "8 of 8", "same_strongest_shell": true, "mean_change_in_the_largest_principal_value_percent": 9}, "PBEsol": {"overlap_of_the_atoms'_spins": 0.94, "shells_with_the_same_sign_of_a": "8 of 8", "same_strongest_shell": true, "mean_change_in_the_largest_principal_value_percent": 16}}, "host_crystal": {"space_group": "P6_3mc", "primitive_cell_Å": ["3.1071 0.0000 0.0000", "-1.5536 2.6908 0.0000", "0.0000 0.0000 4.9789"], "supercell_matrix": [[-4, 0, 0], [1, -2, 2], [2, 5, 0]], "nearest_image_Å": 12.4}, "run_times": ["a rough start in PBEsol or PBEsol+U, an HSE06 relaxation, and the couplings in HSE06 and then in the three other methods, and in PBEsol on a mesh, in VASP (161 atoms): 3,092 s on 16 vCPUs (AMD EPYC)."]}